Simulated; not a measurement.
{"formula": "CaZrO3", "space_group": "Pnma", "property": "orbital make-up of the electronic states", "method": {"name": "r²SCAN, with Löwdin's projections of the states", "program": "our DFT code", "known_error": "In our tests on 61 crystals, our DFT code and VASP agreed within 0.05 eV on a centre and 1 point on a share nine times in ten, but another choice of orbitals often changes a share by 10 to 60% of itself, and typically moves a centre by 0.1 eV, or by 0.3 for an early metal's d and 0.7 for a metal's p."}, "notes": ["Our DFT code projects the states on free atoms' orbitals, made orthogonal by Löwdin's method, and our own script averages over energy, so counts and shares are approximate.", "A shell's centre is the mean energy of the middle 80% of its filled states, over all its element's atoms, and its marks are the means around their 10% and 90% points. Its count includes its share of the bonds, so a formally empty shell has one too.", "What a shell has below the lowest energy that is counted, as in the 2s bands of N, O and F, is left out, so its count can be short.", "Energies are from the valence-band top, and states are counted down to −12 eV. A shell may have gaps between its marks, so its centre is a mean and needn't be a level. Weight in a distant band can pull a mark far out, and the centre too.", "The shares of the highest filled and the lowest empty state are means over any states that are degenerate with them. Those within 0.3 eV can differ, since a flatter band nearby can outweigh that state.", "The rest of the states lies in shells that aren't named, such as most elements' outer s, or in no orbital, as between the atoms. Most metals' empty p shells aren't projected on, so their neighbours' counts and shares take in part of that weight.", "The empty d shell of Ca is projected on for the shares, and not for the counts.", "The d shell of Ca is wide enough to take in part of the neighbours' states, so its weight in the filled states can be too high.", "The remaining notes are on the crystal's structure and ground state.", "The gap in r²SCAN is typically 20 to 30% too narrow, by our tests."], "caution": "The crystal's structure or ground state is in some doubt; see the notes after the results.", "structure": {"cell": {"a": 5.77, "b": 8.013, "c": 5.579}, "sites": [["Ca", "4c", 0.0516, 0.25, 0.4861], ["Zr", "4a", 0, 0, 0], ["O", "4c", 0.4583, 0.25, 0.6079], ["O", "8d", 0.2002, 0.5573, 0.6976]], "relaxed_in": "r²SCAN", "starting_structure": "a measured one from the Crystallography Open Database"}, "values": {"filled_shells": {"Zr 4d": {"electrons_per_atom": 1.8, "centre_eV": -2.56, "lower_mark_eV": -3.4, "upper_mark_eV": -1.2}, "O 2p": {"electrons_per_atom": 5.1, "centre_eV": -1.47, "lower_mark_eV": -3.1, "upper_mark_eV": -0.3}}, "shares_within_0.3_eV_of_the_valence_band_top_percent": {"O 2p": 95, "Ca 3d": 2, "Zr 4d": 1, "the rest": 2}, "shares_within_0.3_eV_of_the_conduction_band_bottom_percent": {"Zr 4d": 88, "Ca 3d": 6, "O 2p": 5, "the rest": 1}, "shares_of_the_highest_filled_state_percent": {"O 2p": 97, "Ca 3d": 1, "the rest": 2}, "shares_of_the_lowest_empty_state_percent": {"Zr 4d": 90, "Ca 3d": 6, "O 2p": 4, "the rest": 1}}, "ground_state": {"method": "r²SCAN", "program": "our DFT code", "energy_above_hull_meV_per_atom": 0, "magnetic_order": "none"}, "notes_on_the_results": {"notes": ["The remaining notes are on the crystal's structure and ground state.", "Learned potentials relaxed some other structures of this formula and put them higher, and DFT didn't calculate them, so one may still be lower."]}, "run_times": {"this_property": ["Our DFT code, r²SCAN single point with density of states, 2 runs (20 atoms, 75 k-points, 700-point k-mesh for the density of states): 30 to 32 s each on 16 vCPUs (Intel Xeon).", "Of these, the runs added for the analysis of the shells used 8.0 vCPU-minutes.", "Of these, the runs added for the analysis of the band edges used 8.5 vCPU-minutes."]}}